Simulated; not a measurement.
{"formula": "SiAsSe", "space_group": "Pnna", "property": "electronic permittivity and Born charges", "method": {"name": "HSE06 perturbation theory, with the ions held, on the structure from r²SCAN+rVV10", "program": "dft", "known_error": "In our tests of HSE06 on 19 crystals without moments, the electronic permittivity was typically 2% from the measured one, and at worst 35% too low."}, "notes": ["Those differ slightly, which adds to the error of any difference between the runs, and can by itself fail a check.", "The indices and the reflectance, at normal incidence, hold well below the gap and above the vibrations, and the polarisability is by Clausius and Mossotti's relation. A single permittivity is a mean over directions, and the single index and the reflectance follow from the mean electronic permittivity. The principal indices are listed lowest first, and the birefringence is their spread.", "Tensors have x along a and y in the plane of a and b, and a Born tensor is that of the atom at its site's listed position, with a row for each direction of the field. An element's sites are numbered in the structure's order.", "The structure's stability wasn't tested in HSE06.", "The remaining notes are on the crystal's structure and ground state.", "The gap in r²SCAN+rVV10 is typically 20 to 30% too narrow, by our tests."], "structure": {"cell": {"a": 4.948, "b": 9.898, "c": 12.035}, "sites": [["Si", "4c", 0.25, 0, 0.2348], ["Si", "4d", 0.702, 0.25, 0.25], ["As", "8e", 0.0729, 0.5889, 0.8642], ["Se", "8e", 0.0638, 0.6531, 0.3846]], "relaxed_in": "r²SCAN+rVV10", "starting_structure": "a guess, made by putting other elements into another crystal's structure, and relaxing or resizing it with learned potentials"}, "values": {"electronic_permittivity": 7.35, "refractive_index": 2.71, "principal_refractive_indices": [2.401, 2.835, 2.873], "birefringence": 0.472, "reflectance_below_the_gap": 0.213, "electronic_polarisability_Å3_per_formula_unit": 11.9, "electronic_permittivity_tensor": [[8.04, 0, 0], [0, 8.25, 0], [0, 0, 5.77]], "born_charges_e": [{"site": "Si1", "mean": 1.93, "tensor": [[2.85, -0.05, 0], [0.71, 2.24, 0], [0, 0, 0.7]]}, {"site": "Si2", "mean": 1.79, "tensor": [[1.94, 0, 0], [0, 2.7, 0.06], [0, 0.15, 0.74]]}, {"site": "As", "mean": -0.43, "tensor": [[-0.68, -0.58, -0.12], [-0.38, -0.65, 0.1], [-0.19, 0.14, 0.04]]}, {"site": "Se", "mean": -1.43, "tensor": [[-1.72, 0.32, -0.09], [0.39, -1.82, -0.24], [-0.08, -0.09, -0.76]]}]}, "ground_state": {"method": "r²SCAN+rVV10", "program": "dft", "energy_above_hull_meV_per_atom": 0, "magnetic_order": "none"}, "notes_on_the_results": {"notes": ["The field's first k-mesh was too coarse, so HSE06's response is from a finer one.", "Light that passes straight through the layers has indices of 2.835 and 2.873, which differ by 0.038."]}, "run_times": {"this_property": ["HSE06 single point (24 atoms, 8 k-points): 31 s on 16 vCPUs (AMD EPYC).", "HSE06 DFPT permittivity and Born charges with their ground state (24 atoms, 8 k-points): 15 min on 32 vCPUs (AMD EPYC).", "r²SCAN DFPT permittivity and Born charges with their ground state (24 atoms, 8 k-points): 4.0 min on 16 vCPUs (Intel Xeon).", "r²SCAN DFPT permittivity and Born charges with their ground state (24 atoms, 36 k-points, further k-points of its own for the field's response): 1.8 min on 16 vCPUs (AMD EPYC).", "HSE06 DFPT permittivity and Born charges with their ground state (24 atoms, 32 k-points, further k-points of its own for the field's response): 5.3 min on 32 vCPUs (AMD EPYC).", "Together these used 13 vCPU-hours."]}}